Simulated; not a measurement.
{"formula": "LiZnPO4", "space_group": "Cc", "property": "relaxed structure and ground state", "method": {"name": "revPBE+D3", "program": "dft", "in_general": "The crystal is relaxed with density functional theory in a plane-wave PAW code, using revPBE+D3, with spin. That is revPBE, a GGA functional, with the D3(BJ) correction for dispersion forces. DFT starts from a learned potential's guess (PET-MAD or PET-OMat) where that lies near the starting structure, and from the starting structure too where the guess goes far. A few collinear magnetic orders are tried wherever a moment survives, and the relaxation keeps the starting symmetry unless such an order lowers it. All this is at 0 K, for perfectly ordered crystals, without zero-point energy, spin–orbit coupling or a Hubbard U."}, "structure": {"cell": {"a": 17.325, "b": 9.734, "c": 16.975, "beta": 111.37}, "sites": [["Li", "4a", 0, 0.0413, 0], ["Li", "4a", 0.0258, 0.4301, 0.4988], ["Li", "4a", 0.0384, 0.3251, 0.7477], ["Li", "4a", 0.0687, 0.2041, 0.2479], ["Li", "4a", 0.2466, 0.2951, 0.9993], ["Li", "4a", 0.2795, 0.1849, 0.4986], ["Li", "4a", 0.2889, 0.0762, 0.7478], ["Li", "4a", 0.318, 0.4534, 0.2488], ["Zn", "4a", 0.12, 0.2058, 0.6239], ["Zn", "4a", 0.1517, 0.3235, 0.1232], ["Zn", "4a", 0.1638, 0.4293, 0.3719], ["Zn", "4a", 0.1886, 0.0427, 0.872], ["Zn", "4a", 0.3705, 0.0433, 0.1229], ["Zn", "4a", 0.4009, 0.4234, 0.624], ["Zn", "4a", 0.4113, 0.3172, 0.8722], ["Zn", "4a", 0.4417, 0.2049, 0.3721], ["P", "4a", 0.187, 0.0394, 0.0606], ["P", "4a", 0.2155, 0.4281, 0.5631], ["P", "4a", 0.2227, 0.3207, 0.809], ["P", "4a", 0.2536, 0.208, 0.3104], ["P", "4a", 0.4351, 0.2911, 0.0608], ["P", "4a", 0.467, 0.1788, 0.5626], ["P", "4a", 0.4744, 0.0717, 0.8081], ["P", "4a", 0.5016, 0.4604, 0.3107], ["O", "4a", 0.0165, 0.1964, 0.8266], ["O", "4a", 0.0143, 0.2407, 0.6398], ["O", "4a", 0.043, 0.4176, 0.0805], ["O", "4a", 0.0535, 0.3397, 0.3258], ["O", "4a", 0.0778, 0.0205, 0.2949], ["O", "4a", 0.1103, 0.0208, 0.5753], ["O", "4a", 0.1358, 0.3411, 0.545], ["O", "4a", 0.147, 0.4185, 0.7888], ["O", "4a", 0.1729, 0.2403, 0.2335], ["O", "4a", 0.1719, 0.1957, 0.0424], ["O", "4a", 0.2023, 0.4808, 0.9837], ["O", "4a", 0.2025, 0.0296, 0.4849], ["O", "4a", 0.2093, 0.2209, 0.7337], ["O", "4a", 0.2327, 0.2305, 0.8881], ["O", "4a", 0.2325, 0.4737, 0.1399], ["O", "4a", 0.2432, 0.2757, 0.3893], ["O", "4a", 0.2659, 0.051, 0.3267], ["O", "4a", 0.2657, 0.0113, 0.1409], ["O", "4a", 0.2916, 0.3316, 0.5813], ["O", "4a", 0.302, 0.4091, 0.8273], ["O", "4a", 0.3301, 0.2658, 0.2942], ["O", "4a", 0.3584, 0.231, 0.0755], ["O", "4a", 0.3873, 0.091, 0.5432], ["O", "4a", 0.3982, 0.1683, 0.7883], ["O", "4a", 0.4212, 0.5098, 0.7331], ["O", "4a", 0.4221, 0.448, 0.044], ["O", "4a", 0.4481, 0.2248, 0.983], ["O", "4a", 0.4599, 0.0291, 0.2331], ["O", "4a", 0.4559, 0.2736, 0.4854], ["O", "4a", 0.4865, 0.0171, 0.3884], ["O", "4a", 0.4891, 0.4734, 0.8889], ["O", "4a", 0.4822, 0.2742, 0.6405]], "relaxed_in": "revPBE+D3", "starting_structure": "a measured one from the Crystallography Open Database", "before_relaxation": {"space_group": "Cc", "cell": {"a": 17.266, "b": 9.738, "c": 17.092, "beta": 111.03}, "sites": [["Li", "4a", 0, 0.031, 0], ["Li", "4a", 0.0293, 0.44, 0.4989], ["Li", "4a", 0.0356, 0.319, 0.7464], ["Li", "4a", 0.0679, 0.215, 0.2484], ["Li", "4a", 0.2471, 0.285, 0.9992], ["Li", "4a", 0.2838, 0.191, 0.4938], ["Li", "4a", 0.2854, 0.071, 0.7476], ["Li", "4a", 0.3157, 0.46, 0.2483], ["Zn", "4a", 0.1221, 0.2136, 0.6281], ["Zn", "4a", 0.1544, 0.3172, 0.1271], ["Zn", "4a", 0.1615, 0.4375, 0.3762], ["Zn", "4a", 0.187, 0.0344, 0.8756], ["Zn", "4a", 0.3726, 0.036, 0.1266], ["Zn", "4a", 0.4036, 0.4303, 0.6276], ["Zn", "4a", 0.4088, 0.3107, 0.8759], ["Zn", "4a", 0.4402, 0.2149, 0.3765], ["P", "4a", 0.1895, 0.0307, 0.0626], ["P", "4a", 0.2177, 0.4367, 0.5641], ["P", "4a", 0.2205, 0.3113, 0.8123], ["P", "4a", 0.2504, 0.2164, 0.3139], ["P", "4a", 0.4376, 0.283, 0.0622], ["P", "4a", 0.4686, 0.188, 0.5646], ["P", "4a", 0.4713, 0.0624, 0.8121], ["P", "4a", 0.4988, 0.4687, 0.3136], ["O", "4a", 0.0114, 0.1869, 0.8271], ["O", "4a", 0.0153, 0.2495, 0.6387], ["O", "4a", 0.0448, 0.4043, 0.0798], ["O", "4a", 0.0503, 0.352, 0.3279], ["O", "4a", 0.0768, 0.0291, 0.3028], ["O", "4a", 0.1136, 0.0322, 0.5742], ["O", "4a", 0.1401, 0.3489, 0.5498], ["O", "4a", 0.1464, 0.4101, 0.7956], ["O", "4a", 0.1727, 0.2503, 0.2373], ["O", "4a", 0.1744, 0.1859, 0.0493], ["O", "4a", 0.2001, 0.472, 0.9823], ["O", "4a", 0.2051, 0.033, 0.4848], ["O", "4a", 0.2047, 0.2149, 0.737], ["O", "4a", 0.2314, 0.217, 0.8909], ["O", "4a", 0.2351, 0.465, 0.1395], ["O", "4a", 0.2383, 0.283, 0.3922], ["O", "4a", 0.2611, 0.0607, 0.3275], ["O", "4a", 0.2669, 0.0009, 0.141], ["O", "4a", 0.2934, 0.3449, 0.5796], ["O", "4a", 0.2993, 0.397, 0.8293], ["O", "4a", 0.328, 0.2743, 0.3016], ["O", "4a", 0.361, 0.2195, 0.0747], ["O", "4a", 0.391, 0.1002, 0.5491], ["O", "4a", 0.3967, 0.1595, 0.7953], ["O", "4a", 0.4207, 0.4997, 0.7369], ["O", "4a", 0.4252, 0.4388, 0.0495], ["O", "4a", 0.453, 0.226, 0.9884], ["O", "4a", 0.4561, 0.0346, 0.237], ["O", "4a", 0.4561, 0.277, 0.4912], ["O", "4a", 0.4825, 0.024, 0.3884], ["O", "4a", 0.4821, 0.473, 0.888], ["O", "4a", 0.4835, 0.2826, 0.6402]]}}, "values": {"volume_Å3_per_atom": 11.9, "density_g_per_cm3": 3.33, "formation_energy_eV_per_atom": -2.061, "band_gap_eV": 4.47, "least_direct_gap_eV": 4.5, "magnetic_order": "none"}, "measured": ["The calculation began from the structure of COD 1529902 (Comptes Rendus Hebdomadaires des Seances de l'Academie des Sciences, Serie C, Sciences Chimiques (1966-) 309 199 1989)."], "notes_on_the_results": {"notes": ["Relaxed LiZnPO₄: space group Cc, 112 atoms in the primitive cell, 11.90 Å³ per atom, 3.33 g/cm³", "Neighbours: Li1, Li2, Li3, Li5, Li6, Li7 and Li8 have 4 O at 1.91 to 2.00 Å [LiO₄ tetrahedron, angles 100 to 128°]. Li4 has 4 O (1 at 1.90, 2 at 1.94 and 1 at 1.95 Å) [LiO₄ tetrahedron, angles 106 to 114°]. Zn1, Zn2, Zn3, Zn4, Zn5, Zn6, Zn7 and Zn8 have 4 O at 1.95 to 1.99 Å [ZnO₄ tetrahedron, angles 100 to 128°]. P1, P2, P3, P4, P5, P6, P7 and P8 have 4 O at 1.55 to 1.56 Å. O1, O2, O3, O4, O5, O6, O7, O8, O9, O10, O11, O12, O13, O14, O15, O16, O17, O18, O19, O20, O21, O22, O23, O24, O25, O26, O27, O28, O29, O30, O31 and O32 have 1 P at 1.55 to 1.56 Å, 1 Li at 1.90 to 2.00 Å and 1 Zn at 1.95 to 1.99 Å. The shortest Li–Zn distance is 3.07 Å.", "Formation energy: −2.061 eV per atom, from bcc Li (space group Im-3m), hcp Zn (space group P6_3/mmc), black P (space group Cmce; measured enthalpies usually start from red P or else from white P, which lies higher) and O₂ molecules.", "Magnetism: no moments survive from a start with parallel spins.", "Band gap (revPBE+D3): 4.47 eV, indirect, from a point near k = (0, 0.4, 0) to Γ. At their nearest, the two edges' k-points lie 0.26 Å⁻¹ apart. The least direct gap is 4.50 eV, at Γ. Here k is in the reciprocal axes of the conventional cell."]}, "run_times": {"this_calculation": ["The learned potential PET-MAD, first guess at the structure, which DFT may not use (112 atoms): 46 s on 4 vCPUs (AMD EPYC).", "revPBE+D3 single point, 2 runs (112 atoms): 68 s (32 k-points) and 2.1 min (15 k-points, spin-polarised) on 16 vCPUs (Intel Xeon).", "revPBE+D3 relaxation (112 atoms, 15 k-points, 6 steps): 78 s on 16 vCPUs (Intel Xeon).", "revPBE+D3 single point with band energies, 2 runs (112 atoms, 15 k-points): 72 s (bands at 13 k-points) and 2.1 min (bands at 33 k-points) on 16 vCPUs (Intel Xeon).", "s-dftd3, D3 dispersion energies at several volumes (112 atoms): 1 s on 4 vCPUs (AMD EPYC).", "Together these used 2.1 vCPU-hours."]}}